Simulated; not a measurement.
{"formula": "C16H18Cl2O2Sn", "space_group": "P-1", "property": "refractive index and optical absorption", "method": {"name": "r²SCAN+rVV10 by independent particles, moved to HSE06's gap, without excitons, local fields, phonons or spin–orbit coupling", "program": "dft", "known_error": "In our tests on three crystals of molecules or rare-gas atoms the refractive index was 6 to 9% too high, partly because their relaxed cells are denser than the measured ones."}, "notes": ["Local fields, which are strong in a molecule or a molecular ion, would lower the index most along its bonds, and can halve the birefringence, though they hardly changed a carbonate's.", "The onsets rest on HSE06's gap, which is too narrow in such crystals, and leave out excitons, which lower a real edge and so take back much of that error, or reverse it. In our two tests, that gap lay 0.3 and 0.4 eV above the measured edge of absorption.", "Coordinates of k are in the reciprocal axes of the conventional cell.", "The remaining notes are on the crystal's structure and ground state.", "In a crystal of molecules, the gap in r²SCAN+rVV10 was typically 35 to 45% narrower than by G₀W₀ in our tests."], "values": {"refractive_index_at_long_wavelengths": 1.76, "electronic_permittivity": 3.09, "refractive_index_at_589_nm": 1.8, "refractive_index_at_589_nm_by_polarisation": {"at 37° from a": 1.72, "at 46° from c": 1.82, "at 18° from b": 1.87}, "birefringence_at_long_wavelengths": 0.134, "birefringence_at_589_nm": 0.147, "abbe_number": 23, "onset_of_direct_absorption_at_1_per_μm_eV": 4.34, "onset_above_band_gap_eV": 0.09, "onset_of_direct_absorption_at_10_per_μm_eV": 4.4, "direct_absorption_at_589_nm_per_μm": 0, "efficiency_of_an_ideal_solar_cell_0.5_μm_thick_by_direct_absorption_percent": 0.0}, "structure": {"cell": {"a": 7.285, "b": 8.446, "c": 13.69, "alpha": 91.52, "beta": 83.14, "gamma": 82.02}, "sites": [["Sn", "2i", 0.2474, 0.2561, 0.2428], ["H", "2i", -0.0318, 0.1736, 0.9128], ["H", "2i", 0.0761, 0.8811, 0.9015], ["H", "2i", 0.1614, 0.1312, 0.703], ["H", "2i", 0.1605, 0.8817, 0.3997], ["H", "2i", 0.1836, 0.4212, 0.69], ["H", "2i", 0.1944, 0.3634, 0.9008], ["H", "2i", 0.21, 0.9639, 0.1671], ["H", "2i", 0.2329, 0.9508, 0.5559], ["H", "2i", 0.2289, 0.6383, 0.8311], ["H", "2i", 0.2541, 0.1018, 0.0736], ["H", "2i", 0.2899, 0.5256, 0.5289], ["H", "2i", 0.2427, 0.6471, 0.9609], ["H", "2i", 0.347, 0.8337, 0.3011], ["H", "2i", 0.3722, 0.4849, 0.3503], ["H", "2i", 0.3951, 0.8162, 0.4248], ["H", "2i", 0.4165, 0.5207, 0.8813], ["H", "2i", 0.463, 0.7371, 0.1252], ["H", "2i", 0.4605, 0.691, 0.6723], ["C", "2i", 0.1164, 0.1291, 0.9022], ["C", "2i", 0.176, 0.9648, 0.896], ["C", "2i", 0.2065, 0.1788, 0.6327], ["C", "2i", 0.2207, 0.3404, 0.6257], ["C", "2i", 0.2486, 0.0756, 0.5496], ["C", "2i", 0.2446, 0.2365, 0.8949], ["C", "2i", 0.2807, 0.399, 0.535], ["C", "2i", 0.309, 0.1356, 0.46], ["C", "2i", 0.2993, 0.0512, 0.141], ["C", "2i", 0.3087, 0.8839, 0.3759], ["C", "2i", 0.3288, 0.2978, 0.4511], ["C", "2i", 0.3229, 0.6334, 0.8877], ["C", "2i", 0.3928, 0.3548, 0.3528], ["C", "2i", 0.3662, 0.9108, 0.8826], ["C", "2i", 0.4351, 0.18, 0.8803], ["C", "2i", 0.5008, 0.9835, 0.1262], ["O", "2i", 0.3478, 0.0455, 0.3731], ["O", "2i", 0.4431, 0.7531, 0.8752], ["Cl", "2i", 0.0605, 0.7634, 0.676], ["Cl", "2i", 0.1583, 0.4819, 0.145]], "relaxed_in": "r²SCAN+rVV10", "starting_structure": "a measured one from the Crystallography Open Database"}, "ground_state": {"method": "r²SCAN+rVV10", "program": "dft", "energy_above_hull_meV_per_atom": 177, "magnetic_order": "none"}, "notes_on_the_results": {"notes": ["Every transition is moved up by 0.74 eV, which makes the least direct gap 4.34 eV, as in HSE06. The band gap in HSE06 is 4.25 eV, and without phonons nothing is absorbed between the two.", "The transition across r²SCAN+rVV10's least direct gap, at a point near k = (0.02, −0.4, 0.3), is weak: its Kane energy 2|p|²/m is 0.27 eV, as a mean over polarisations. The first transition at that point whose mean Kane energy is 1 eV or more lies 0.49 eV higher. But absorption is strong just above that gap, so the transition across the least direct gap doesn't describe the edge.", "Some polarisation reaches 1 per μm at 4.34 eV, and at 4.84 eV all of them do, a spread of 0.49 eV. The first polarisation lies at 20° from c and the last at 27° from b, 86° apart.", "Up to 11 eV, the mean ε₂, smoothed by 0.1 eV, has a peak of 4.9 at 5.6 eV.", "The remaining notes are on the crystal's structure and ground state.", "Its volume ends 6% smaller than in the measured structure from which it began. The calculation leaves out thermal and zero-point expansion."]}, "run_times": {"this_property": ["HSE06 single point with band energies (78 atoms, 8 k-points, bands at 5 k-points): 64 s on 32 vCPUs (Intel Xeon).", "r²SCAN+rVV10 single point with independent-particle optics (78 atoms, 24 k-points, 12-point k-mesh for the optics, 317 bands, k·p interpolation between the k-points): 65 s on 16 vCPUs (Intel Xeon).", "r²SCAN+rVV10 single point with independent-particle optics (78 atoms, 24 k-points, 1 k-point for the optics, 120 empty bands): 62 s on 16 vCPUs (Intel Xeon).", "Together these used 68 vCPU-minutes."]}}